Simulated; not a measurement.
{"formula": "Y2FeIrAl4", "space_group": "Amm2", "property": "plasma frequency and Fermi velocity", "method": {"name": "r²SCAN", "program": "The DFT code and BoltzTraP2 26.3.1", "known_error": "In our tests on 28 metals, its plasma frequencies missed the measured ones by 13% in the median and were mostly too high, most of all in the magnets Fe and FeSn, at 1.7 and 2.6 times the measured."}, "notes": ["BoltzTraP2 interpolated the bands from 350 irreducible k-points. The sums over the Fermi surface are at 300 K, without spin–orbit coupling. The plasma frequency is Drude's, unscreened. All electrons are taken to have one mean free path λ, which isn't calculated. Correlations that make electrons heavier are left out.", "These are the figures of the magnetic order that is given, and can change much with that order.", "The remaining notes are on the crystal's structure and ground state.", "r²SCAN puts the magnetic metals Cr, Fe and Co too low in energy beside many of their compounds, so one that has been made can seem unstable, most of all where that element is among its competing phases.", "A non-collinear magnetic order, of which none was calculated, may be lower.", "r²SCAN can give a metal moments that are too large, or that the real one lacks, and can choose the wrong order."], "values": {"plasma_frequency_eV": 2.88, "rms_fermi_velocity_1e5_m_per_s": 3.14, "resistivity_times_mean_free_path_1e-16_ohm_m2": 19.9, "lowest_plasma_frequency_eV": 2.05, "highest_plasma_frequency_eV": 3.6, "resistivity_times_mean_free_path_along_best_axis_1e-16_ohm_m2": 12.6, "resistivity_times_mean_free_path_along_worst_axis_1e-16_ohm_m2": 38.5}, "structure": {"cell": {"a": 7.033, "b": 4.118, "c": 10.345}, "sites": [["Y", "2a", 0, 0, 0], ["Y", "2b", 0.5, 0, 0.1323], ["Fe", "2a", 0, 0, 0.2774], ["Ir", "2b", 0.5, 0, 0.8534], ["Al", "4c", 0.1933, 0, 0.7201], ["Al", "4c", 0.3039, 0, 0.4119]], "relaxed_in": "r²SCAN", "starting_structure": "a calculated one from the Open Quantum Materials Database"}, "ground_state": {"method": "r²SCAN", "program": "dft", "energy_above_hull_meV_per_atom": 87, "magnetic_order": "antiferromagnetic"}, "notes_on_the_results": {"notes": ["The plasma frequency is 3.60 eV along b, 2.77 along c and 2.05 along a, with a root mean square of 2.88. On their own k-mesh, these sums have 0.60 states per eV and atom at the Fermi level.", "The resistivity times λ is 12.6 × 10⁻¹⁶ Ω m² along b, 21.8 along c and 38.5 along a, with a harmonic mean of 19.9."]}, "run_times": {"this_property": ["r²SCAN single point with band energies, 5 runs (16 atoms, 288 k-points, spin-polarised): from 41 s (bands at 60 k-points) to 88 s (bands at 320 k-points) on 16 vCPUs (AMD EPYC), summing to 5.5 min.", "BoltzTraP2, band interpolation and Boltzmann transport, 3 runs (16 atoms): from 3 s (16 bands, 60 irreducible k-points) to 4 s (18 bands, 350 irreducible k-points) on 4 vCPUs (AMD EPYC), summing to 11 s.", "Together these used 89 vCPU-minutes."]}}